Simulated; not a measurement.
{"formula": "Sc6MoO12", "space_group": "R-3", "property": "point defect", "of": {"defect": "interstitial Sc"}, "method": {"name": "DD-RSH-CAM supercell at one k-point, with the atoms held where r²SCAN left them after a search in PBEsol, and corrected for its size, with a higher spin's energy counted from its closed shell's by a second code", "program": "VASP 6.6.1, with our DFT code for the band gap and the permittivities, our DFT code for the energy of a higher spin against its closed shell, and pydefect 0.10.1 for the correction", "known_error": "This sort of defect wasn't checked systematically, but donors' levels deeper than 0.1 eV were 0.4 eV from measured ones on average, and anion vacancies' 0.2 eV. None of those checks against measurement had a state whose energy was counted from its closed shell's by a second code, as one is here."}, "notes": ["Charges from +3 to +1 were calculated, in a supercell of 114 atoms whose images lie 11.0 Å apart. There, at one mean-value k-point, away from Γ, VASP relaxed eight defect structures with PBEsol, and then, with r²SCAN, the best at each charge that the defect held. A relaxation stops, often at its first step in the second functional, once it is predicted to gain under 4 meV more in the first or 8 meV in the second, and that gain is counted. One that runs out of steps may have up to 50 meV left. The size correction (after Kumagai and Oba) uses a static permittivity of 26 to 48 by axis.", "Where Sc has a partly filled d or f shell, its levels are less sure, since its structures and spins come from semilocal functionals, and a hybrid too can misplace such a shell.", "The remaining notes are on the crystal's structure and ground state.", "The gap in r²SCAN is typically 20 to 30% too narrow, by our tests."], "caution": "Some of these results are doubtful; see the notes after them.", "values": {"host_band_gap_eV": 4.64, "stable_charges": [3, 2, 1, 0], "further_charges_may_be_stable": true, "transition_levels": [{"charges": "+3/+2", "above_valence_band_eV": 3.34, "below_conduction_band_eV": 1.31}, {"charges": "+2/+1", "above_valence_band_eV": 3.35, "below_conduction_band_eV": 1.3}, {"charges": "+1/0", "above_valence_band_eV": null, "below_conduction_band_eV": null}]}, "structure": {"cell": {"a": 9.228, "c": 8.729}, "sites": [["Sc", "18f", 0.0336, 0.2504, 0.6391], ["Mo", "3a", 0, 0, 0], ["O", "18f", 0.0251, 0.185, 0.8798], ["O", "18f", 0.0245, 0.217, 0.3946]], "relaxed_in": "r²SCAN", "starting_structure": "a calculated one from the Alexandria database"}, "ground_state": {"method": "r²SCAN", "program": "our DFT code", "energy_above_hull_meV_per_atom": 9, "magnetic_order": "none"}, "notes_on_the_results": {"notes": ["VASP then ran DD-RSH-CAM on three of the defect's structures and on the perfect cell, with the atoms held. Those are the states that were stable in r²SCAN or might become so, with any other spin that lay lowest in PBEsol but that neither of the two could hold, and the hybrid hasn't tested any other charge. The valence-band top is the perfect cell's highest level, moved by r²SCAN's step from its k-point to the true top, and the gap of 4.6 eV is DD-RSH-CAM's by our DFT code. DD-RSH-CAM's share of exact exchange falls from 100% at short range to 20% at long range, which is the inverse of the crystal's electronic permittivity, and is half way between at 0.3 Å. Where a band edge is made of d levels whose shell isn't full, DD-RSH-CAM's gap can be far too wide: by 1 to 3 eV in the monoxides from MnO to NiO (Liu et al., 2020, J. Phys.: Condens. Matter 32, 015502). In our tests it is 0.7 eV too wide in TiO₂, whose shell is empty, and in LiCoO₂, whose cobalt has no moment, it is 6.5 eV where HSE06 gives 4.2.", "As the Fermi level rises through the gap, the defect's charge goes from +3 to +2, then +1, then 0. (+3/+2) lies 3.34 eV above the valence-band top and 1.31 eV below the conduction-band bottom. (+2/+1) lies 3.35 eV above the valence-band top and 1.30 eV below the conduction-band bottom. (+1/0) isn't settled: at a charge of 0, a further electron may well be held like the one before it, but this method can't show by how much. It isn't known whether the defect can turn negative.", "At a charge of +3, it has 6 O at 2.04 Å. At a charge of +2, with one unpaired electron and 80% of the atoms' spin on one Mo, it has 6 O at 2.06 to 2.11 Å. At a charge of +1, with two unpaired electrons and 73% of the atoms' spin on two Mo, it has 6 O at 2.05 to 2.11 Å.", "Where a closed shell's last filled and first empty orbitals lay close in energy and were at least partly localised, our DFT code relaxed it in r²SCAN both without spin and as a triplet. For the charge of +1, where they lay 0.19 eV apart, the triplet was then relaxed in VASP too, and there it lies 0.07 eV lower than the closed shell once the spread carriers have moved with the band edges (0.40 eV lower before), and so takes its place. So the spin at +1 is unsure in r²SCAN. Our DFT code then ran DD-RSH-CAM on both spins, each held at its own structure in r²SCAN. The higher spin's energy is VASP's for the closed shell plus our DFT code's difference, and its atoms' spins are our DFT code's, by Hirshfeld's partition. In DD-RSH-CAM the triplet at +1 is 0.88 eV lower than the closed shell, and takes its place. At the closed shell's structure instead, the triplet lies 0.06 eV lower than the closed shell. No state with opposed spins and no net moment was sought.", "Each charge's spin was chosen at a k-point that splits degenerate levels, and in PBEsol unless another came close there or a triplet was run as above, so a higher one may be the true one. Only its likeliest places were calculated, so a lower one may have been missed. Only the nearest neighbours are listed, so longer bonds may be left out.", "The charge +2 is stable by only 0.01 eV, which is within this method's error, so it may not be stable at all."]}, "run_times": {"this_property": ["Our DFT code, r²SCAN DFPT permittivity and Born charges with their ground state (19 atoms, 81 k-points, further k-points of its own for the field's response): 10 s on 16 vCPUs (AMD EPYC).", "Our DFT code, RPA@r²SCAN dielectric matrix at one q-point with its ground state (19 atoms, 4 k-points, 895 empty bands, 150 eV screening cutoff): 16 s on 16 vCPUs (AMD EPYC).", "Our DFT code, DD-RSH-CAM single point (19 atoms, 54 k-points): 35 s on 16 vCPUs (AMD EPYC).", "Our DFT code, DD-RSH-CAM's screened stand-in single point with band energies (19 atoms, 54 k-points, bands at 6 k-points): 80 s on 16 vCPUs (AMD EPYC).", "Our DFT code, r²SCAN single point (19 atoms, 54 k-points): 12 s on 4 vCPUs (Intel Xeon 6975P-C).", "Our DFT code, HSE06 single point with band energies (19 atoms, 54 k-points, bands at 6 k-points): 1.7 min on 16 vCPUs (AMD EPYC).", "Our DFT code, r²SCAN single point with band energies (19 atoms, 100 k-points, bands at 4 k-points): 14 s on 4 vCPUs (Intel Xeon Platinum 8488C).", "Our DFT code, r²SCAN DFPT Γ-point phonons, permittivity and Born charges with their ground state (19 atoms, 81 k-points, further k-points of its own for the field's response): 41 s on 16 vCPUs (AMD EPYC).", "pydefect, finite-size charge corrections, 18 runs: 2 to 4 s each on 4 vCPUs, summing to 51 s.", "Our DFT code, r²SCAN relaxation of a supercell's atoms, to compare its spins, 2 runs (115 atoms, 1 k-point): 5.0 min (3 steps) and 28 min (spin-polarised, 11 steps) on 4 vCPUs (Intel Xeon).", "Our DFT code, DD-RSH-CAM single point of a supercell, to compare its spins, 2 runs (115 atoms, 1 k-point): 18 min and 69 min (spin-polarised) on 4 vCPUs (Intel Xeon).", "Our DFT code, DD-RSH-CAM single point of a supercell, to compare its spins (115 atoms, 1 k-point, spin-polarised): 29 min on 16 vCPUs (Intel Xeon).", "Its runs, timed or not, include those on the perfect crystal, and the semilocal search for the defect's structures."]}}